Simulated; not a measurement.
{"formula": "Y2BiSb", "space_group": "R-3m", "property": "optical response and colour of a metal", "method": {"name": "r²SCAN+rVV10", "program": "dft", "known_error": "In our tests on 21 metals, its reflectance near 633 nm missed the measured one by 4 percentage points in the median, but by 19 to 28 in copper, TiN and AuAl₂, and in an earlier test by 38 in VN."}, "notes": ["The spectrum is that of independent particles, without local fields or spin–orbit coupling. The free electrons' damping isn't calculated, but taken as 0.1 eV. The transitions between bands are smeared by 0.1 eV, and their lifetimes, which would smooth peaks and dips, are left out.", "A reflectance is a flat surface's at normal incidence, and the colour is that of its mirror reflection in daylight. They and ε are means over polarisations. The film is free-standing and has that mean ε, and the sunlight is AM1.5G. The sphere is far smaller than the wavelength, and a value for a range is a mean over photon energy.", "The lowest plasmon is taken as the first energy at which ε₁ rises through zero with an ε₂ under 2, or under 5 if that zero is sharp. The strongest peak of energy loss can lie far higher. Over 8 eV ε₁ often grazes zero, so the plasmon can be many eV wide, and another zero could have counted. Its energy hasn't been tested against measurement."], "values": {"unscreened_plasma_energy_of_free_electrons_eV": 2.23, "polarisation_of_plasmon_and_onset": "none, as they are those of the mean ε", "lowest_plasmon_eV": 14.93, "interband_onset_eV": null, "reflectance_percent": {"450 nm": 39, "550 nm": 40, "633 nm": 40, "650 nm": 40}, "permittivity_at_633_nm": {"ε1": 8.9, "ε2": 12}, "interband_ε2": {"0.5 eV": 3.8, "0.75 eV": 0.7, "1 eV": 8.4, "1.25 eV": 16, "1.5 eV": 14, "2 eV": 12, "3 eV": 13, "5 eV": 9.1}, "colour_CIELAB": {"L*": 69, "a*": 1, "b*": 0, "C*": 1}, "sunlight_absorbed_by_an_opaque_piece_percent": 59, "daylight_through_a_10_nm_film_percent": 34, "width_of_hyperbolic_range_eV": 0.0, "absorption_of_a_small_sphere_in_water_um2_per_um3": {"400 to 700 nm": 12, "700 to 1350 nm": 4.3}, "mean_interband_ε2_from_800_to_2500_nm": 8.5}, "structure": {"cell": {"a": 4.409, "c": 21.614}, "sites": [["Y", "6c", 0, 0, 0.2483], ["Bi", "3a", 0, 0, 0], ["Sb", "3b", 0, 0, 0.5]], "relaxed_in": "r²SCAN+rVV10", "starting_structure": "a calculated one from the Alexandria database"}, "ground_state": {"method": "r²SCAN+rVV10", "program": "dft", "energy_above_hull_meV_per_atom": 1, "magnetic_order": "none"}, "notes_on_the_results": {"notes": ["The mean ε₁ first rises through zero at 0.56 eV, but with an ε₂ of 5.3 that is too damped to count as a plasmon. The lowest zero that is sharp, or has little loss, is the plasmon at 14.93 eV.", "Up to 8 eV, the mean ε₂ of the transitions between bands has local peaks of 15 at 1.3 eV and 8.9 at 6.8 eV. It is already over 1 at 0.3 eV, the lowest energy that is looked at, so no onset is given. A clear window, in which it stays under 1 just above the plasmon, is looked for only where the plasmon lies under 5 eV.", "Between 0.5 and 5 eV, a small sphere of it in water absorbs with its most prominent peak at 0.54 eV, where its cross-section for each volume is 8.5 μm² per μm³ and ε is −1.0 + 5.5i for the polarisation that absorbs most. By 5 eV that cross-section has risen further, to 59. The sphere's plasmon needs ε₁ near −3.5 and a small ε₂."]}, "run_times": {"this_property": ["r²SCAN+rVV10 single point with independent-particle optics (4 atoms, 500 k-points, 71 bands, k·p interpolation between the k-points): 36 s on 4 vCPUs (AMD EPYC)."]}}